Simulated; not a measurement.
{"formula": "Ni2As2O7", "space_group": "P1", "property": "orbital make-up of the electronic states", "method": {"name": "r²SCAN+U (U = 2.4 eV on Ni), with Löwdin's projections of the states", "program": "our DFT code", "known_error": "In our tests on eleven compounds of Cr to Ni, VASP's U, which acts on other orbitals than our DFT code's, gave the d states 1 to 9 points more of the valence edge, in one made the lowest empty state another band's, and moved the d states' centre up by up to 0.4 eV and the anion's p down by up to 0.6 in the five where those were compared, while another choice of orbitals often changes a share by 10 to 60% of itself."}, "notes": ["Our DFT code projects the states on free atoms' orbitals, made orthogonal by Löwdin's method, and our own script averages over energy, so counts and shares are approximate.", "A shell's centre is the mean energy of the middle 80% of its filled states, over all its element's atoms, and its marks are the means around their 10% and 90% points. Its count includes its share of the bonds, so a formally empty shell has one too.", "What a shell has below the lowest energy that is counted, as in the 2s bands of N, O and F, is left out, so its count can be short.", "Energies are from the valence-band top, and states are counted down to −12 eV, or −17 for As 4s. A shell may have gaps between its marks, so its centre is a mean and needn't be a level. Weight in a distant band can pull a mark far out, and the centre too.", "The U lowers the filled states of the shell that it acts on and raises the empty ones, so these figures depend on its size.", "The shares of the highest filled and the lowest empty state are means over any states that are degenerate with them. Those within 0.3 eV can differ, since a flatter band nearby can outweigh that state.", "The remaining notes are on the crystal's structure and ground state.", "In our tests on oxides of divalent Mn or Ni, the gap in r²SCAN with a U was mostly too narrow, by up to 1.8 eV.", "r²SCAN+U can choose the wrong magnetic order, or give one to a crystal that really has none."], "caution": "Some of these results are doubtful; see the notes after them.", "values": {"filled_shells": {"Ni 3d": {"electrons_per_atom": 8.2, "centre_eV": -2.35, "lower_mark_eV": -4.9, "upper_mark_eV": -0.6}, "As 4s": {"electrons_per_atom": 0.5, "centre_eV": -9.18, "lower_mark_eV": -10.8, "upper_mark_eV": -5.4}, "As 4p": {"electrons_per_atom": 1.2, "centre_eV": -5.38, "lower_mark_eV": -7.7, "upper_mark_eV": -2.3}, "O 2p": {"electrons_per_atom": 5.0, "centre_eV": -3.02, "lower_mark_eV": -6.8, "upper_mark_eV": -0.6}}, "shares_within_0.3_eV_of_the_valence_band_top_percent": {"O 2p": 68, "Ni 3d": 29, "As 4p": 1, "the rest": 2}, "shares_within_0.3_eV_of_the_conduction_band_bottom_percent": {"As 4s": 28, "O 2p": 18, "Ni 3d": 3, "As 4p": 1, "the rest": 50}, "shares_of_the_highest_filled_state_percent": {"O 2p": 70, "Ni 3d": 28, "the rest": 2}, "shares_of_the_lowest_empty_state_percent": {"As 4s": 28, "O 2p": 15, "Ni 3d": 1, "As 4p": 1, "the rest": 55}}, "structure": {"cell": {"a": 5.294, "b": 7.582, "c": 10.19, "alpha": 72.62, "beta": 75.91, "gamma": 84.98}, "sites": [["Ni", "1a", 0, 0, 0], ["Ni", "1a", 0.1284, 0.6005, 0.2111], ["Ni", "1a", 0.279, 0.7129, 0.6582], ["Ni", "1a", 0.4384, 0.3354, 0.8722], ["Ni", "1a", 0.6323, 0.3612, 0.3342], ["Ni", "1a", 0.7847, 0.9499, 0.5443], ["As", "1a", 0.1902, 0.1659, 0.2259], ["As", "1a", 0.2452, 0.1407, 0.6584], ["As", "1a", 0.548, 0.7819, 0.9005], ["As", "1a", 0.5685, 0.7994, 0.3106], ["As", "1a", 0.8567, 0.5075, 0.5628], ["As", "1a", 0.8785, 0.4155, 0.9872], ["O", "1a", 0.0022, 0.6994, 0.5557], ["O", "1a", 0.0336, 0.3303, 0.6489], ["O", "1a", 0.0837, 0.9769, 0.6336], ["O", "1a", 0.1285, 0.513, 0.8534], ["O", "1a", 0.1627, 0.2074, 0.0559], ["O", "1a", 0.2702, 0.7853, 0.0219], ["O", "1a", 0.2879, 0.122, 0.821], ["O", "1a", 0.3479, 0.3384, 0.2384], ["O", "1a", 0.3862, 0.975, 0.2235], ["O", "1a", 0.4152, 0.6116, 0.3169], ["O", "1a", 0.5206, 0.8333, 0.7307], ["O", "1a", 0.5251, 0.188, 0.5349], ["O", "1a", 0.5418, 0.8256, 0.471], ["O", "1a", 0.5541, 0.4804, 0.6655], ["O", "1a", 0.6, 0.5413, 0.9341], ["O", "1a", 0.7487, 0.2241, 0.9739], ["O", "1a", 0.8064, 0.8709, 0.9142], ["O", "1a", 0.8681, 0.4713, 0.1384], ["O", "1a", 0.8698, 0.8316, 0.2074], ["O", "1a", 0.8774, 0.4878, 0.4006], ["O", "1a", 0.9045, 0.121, 0.342]], "relaxed_in": "r²SCAN+U (U = 2.4 eV on Ni)", "starting_structure": "a measured one from the Crystallography Open Database"}, "ground_state": {"method": "r²SCAN+U", "program": "our DFT code", "energy_above_hull_meV_per_atom": 25, "magnetic_order": "antiferromagnetic"}, "notes_on_the_results": {"notes": ["The rest of the states lies in shells that aren't named, such as most elements' outer s, or in no orbital, as between the atoms. At the conduction-band bottom it is so large that the named shells are a poor description. Most metals' empty p shells aren't projected on, so their neighbours' counts and shares take in part of that weight."]}, "run_times": {"this_property": ["Our DFT code, r²SCAN+U single point with density of states (66 atoms, 45 k-points, 264-point k-mesh for the density of states, spin-polarised): 29 min on 16 vCPUs (AMD EPYC)."]}}